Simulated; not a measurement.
{"formula": "C26H24CoF2N8O10", "space_group": "P-1", "property": "orbital make-up of the electronic states", "method": {"name": "r²SCAN+rVV10, with Löwdin's projections of the states", "program": "our DFT code", "known_error": "In our tests on 61 crystals, our DFT code and VASP agreed within 0.05 eV on a centre and 1 point on a share nine times in ten, but another choice of orbitals often changes a share by 10 to 60% of itself, and typically moves a centre by 0.1 eV, or by 0.3 for an early metal's d and 0.7 for a metal's p."}, "notes": ["Our DFT code projects the states on free atoms' orbitals, made orthogonal by Löwdin's method, and our own script averages over energy, so counts and shares are approximate.", "A shell's centre is the mean energy of the middle 80% of its filled states, over all its element's atoms, and its marks are the means around their 10% and 90% points. Its count includes its share of the bonds, so a formally empty shell has one too.", "Energies are from the valence-band top, and states are counted down to −12 eV. A shell may have gaps between its marks, so its centre is a mean and needn't be a level. Weight in a distant band can pull a mark far out, and the centre too.", "The shares of the highest filled and the lowest empty state are means over any states that are degenerate with them. Those within 0.3 eV can differ, since a flatter band nearby can outweigh that state.", "The rest of the states lies in shells that aren't named, such as most elements' outer s, or in no orbital, as between the atoms. Most metals' empty p shells aren't projected on, so their neighbours' counts and shares take in part of that weight.", "The remaining notes are on the crystal's structure and ground state.", "Without a U, the gap in r²SCAN+rVV10 of a compound with moments on an open d shell can be several times too narrow.", "r²SCAN+rVV10 can choose the wrong magnetic order, or give one to a crystal that really has none."], "caution": "The crystal's structure or ground state is in some doubt; see the notes after the results.", "values": {"filled_shells": {"Co 3d": {"electrons_per_atom": 7.2, "centre_eV": -1.77, "lower_mark_eV": -5.1, "upper_mark_eV": 0.0}, "C 2p": {"electrons_per_atom": 2.4, "centre_eV": -6.39, "lower_mark_eV": -10.4, "upper_mark_eV": -2.2}, "O 2p": {"electrons_per_atom": 4.8, "centre_eV": -4.91, "lower_mark_eV": -8.8, "upper_mark_eV": -2.2}, "N 2p": {"electrons_per_atom": 3.3, "centre_eV": -6.64, "lower_mark_eV": -11.1, "upper_mark_eV": -2.6}, "H 1s": {"electrons_per_atom": 0.6, "centre_eV": -7.52, "lower_mark_eV": -10.5, "upper_mark_eV": -4.6}, "F 2p": {"electrons_per_atom": 5.1, "centre_eV": -7.81, "lower_mark_eV": -10.9, "upper_mark_eV": -5.4}}, "shares_within_0.3_eV_of_the_valence_band_top_percent": {"Co 3d": 91, "O 2p": 5, "C 2p": 2, "N 2p": 1, "the rest": 1}, "shares_within_0.3_eV_of_the_conduction_band_bottom_percent": {"C 2p": 53, "Co 3d": 17, "N 2p": 14, "O 2p": 11, "H 1s": 1, "F 2p": 1, "the rest": 4}, "shares_of_the_highest_filled_state_percent": {"Co 3d": 92, "O 2p": 6, "C 2p": 1, "the rest": 1}, "shares_of_the_lowest_empty_state_percent": {"Co 3d": 52, "C 2p": 31, "N 2p": 7, "O 2p": 6, "H 1s": 1, "the rest": 3}, "other_spins_edge_below_the_valence_band_top_eV": 0.58, "other_spins_edge_above_the_conduction_band_bottom_eV": 0.04, "top_and_bottom_have_opposite_spins": false}, "structure": {"cell": {"a": 7.234, "b": 8.212, "c": 11.84, "alpha": 88.12, "beta": 87.14, "gamma": 68.9}, "sites": [["Co", "1a", 0, 0, 0], ["C", "2i", 0.0926, 0.0507, 0.2381], ["C", "2i", 0.1717, 0.773, 0.2204], ["C", "2i", 0.1812, 0.2621, 0.5722], ["C", "2i", 0.2153, 0.424, 0.7368], ["C", "2i", 0.2139, 0.6035, 0.1829], ["C", "2i", 0.2134, 0.8017, 0.3316], ["C", "2i", 0.2961, 0.107, 0.6315], ["C", "2i", 0.3001, 0.4676, 0.2582], ["C", "2i", 0.3041, 0.1925, 0.9946], ["C", "2i", 0.2983, 0.6656, 0.4077], ["C", "2i", 0.3419, 0.4981, 0.3684], ["C", "2i", 0.3619, 0.1119, 0.7353], ["C", "2i", 0.403, 0.2648, 0.8985], ["O", "2i", 0.1145, 0.266, 0.4773], ["O", "2i", 0.1438, 0.1745, 0.9758], ["O", "2i", 0.1786, 0.5652, 0.7813], ["O", "2i", 0.2555, 0.7869, 0.9368], ["O", "2i", 0.3961, 0.1591, 0.0847], ["N", "2i", 0.0972, 0.9327, 0.164], ["N", "2i", 0.1514, 0.4122, 0.6306], ["N", "2i", 0.158, 0.9802, 0.3396], ["N", "2i", 0.3235, 0.2671, 0.7873], ["H", "2i", 0.0432, 0.1894, 0.2217], ["H", "2i", 0.063, 0.5278, 0.5943], ["H", "2i", 0.1629, 0.0539, 0.4065], ["H", "2i", 0.1802, 0.5813, 0.098], ["H", "2i", 0.2433, 0.708, 0.8808], ["H", "2i", 0.3337, 0.3349, 0.2313], ["H", "2i", 0.324, 0.6894, 0.4938], ["H", "2i", 0.3837, 0.803, 0.9224], ["H", "2i", 0.3904, 0.3973, 0.9174], ["H", "2i", 0.4068, 0.3875, 0.4242], ["H", "2i", 0.4498, -0.0038, 0.782], ["H", "2i", 0.4405, 0.8162, 0.1058], ["F", "2i", 0.3357, 0.9544, 0.5791]], "relaxed_in": "r²SCAN+rVV10", "starting_structure": "a measured one from the Crystallography Open Database"}, "ground_state": {"method": "r²SCAN+rVV10", "program": "our DFT code", "energy_above_hull_meV_per_atom": 197, "magnetic_order": "ferromagnetic", "kind_of_order_is_decided_in_this_method": false}, "notes_on_the_results": {"notes": ["What a shell has below the lowest energy that is counted, as in the 2s bands of N, O and F, is left out, so its count can be short. That limit may run through a band here, so the marks and centres of C 2p, N 2p, H 1s and F 2p may depend on it.", "The remaining notes are on the crystal's structure and ground state.", "Its volume ends 6% smaller than in the measured structure from which it began. The calculation leaves out thermal and zero-point expansion.", "The magnetic order is undecided, since the lowest states are too close to rank with confidence. The spins lie 7.2 Å or more apart and hardly couple, so they would be paramagnetic at all but the lowest temperatures."]}, "run_times": {"this_property": ["Our DFT code, r²SCAN+rVV10 single point with density of states (71 atoms, 48 k-points, 360-point k-mesh for the density of states, spin-polarised): 10 min on 16 vCPUs (Intel Xeon)."]}}